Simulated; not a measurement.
{"formula": "LiNbO3", "space_group": "R3c", "property": "relaxed structure and ground state", "method": {"name": "r²SCANh", "program": "dft", "in_general": "The crystal is relaxed with density functional theory in a plane-wave PAW code, using r²SCANh, a hybrid of r²SCAN with a tenth of exact exchange, with spin. DFT starts from a learned potential's guess (PET-MAD or PET-OMat) where that lies near the starting structure, and from the starting structure too where the guess goes far. A few collinear magnetic orders are tried wherever a moment survives, and the relaxation keeps the starting symmetry unless such an order lowers it. All this is at 0 K, for perfectly ordered crystals, without zero-point energy, spin–orbit coupling, a Hubbard U or long-range dispersion forces. Here r²SCAN relaxes each crystal first and searches its magnetic orders. r²SCANh then relaxes it again on a coarser k-mesh, and its energy is corrected to the usual mesh by the change that r²SCAN shows between the two. That leaves an error of about 2 meV per atom in an insulator, and up to 20 in a metal. Where both functionals give a crystal no moments and a gap of over 0.15 eV, and r²SCAN shows that the coarser mesh displaces its structure, that is corrected in the same way."}, "values": {"volume_Å3_per_atom": 10.49, "density_g_per_cm3": 4.68, "formation_energy_eV_per_atom": -2.81, "band_gap_eV": 4.89, "least_direct_gap_eV": 4.95, "magnetic_order": "none"}, "structure": {"cell": {"a": 5.124, "c": 13.841}, "sites": [["Li", "6a", 0, 0, 0], ["Nb", "6a", 0, 0, 0.2182], ["O", "18b", 0.0455, 0.3436, 0.2813]], "relaxed_in": "r²SCANh", "starting_structure": "a measured one from the Crystallography Open Database", "before_relaxation": {"space_group": "R3c", "cell": {"a": 5.151, "c": 13.865}, "sites": [["Li", "6a", 0, 0, 0], ["Nb", "6a", 0, 0, 0.2171], ["O", "18b", 0.0478, 0.3428, 0.2812]]}}, "measured": ["Measured at 300 K: a = 5.151 Å and c = 13.865 Å (Boysen and Altorfer, Acta Crystallographica B, 1994; COD 2101175). The relaxed volume is 1.2% smaller. In the measured cell, the relaxed fractional coordinates put every atom within 0.02 Å of its measured place."], "notes_on_the_results": {"notes": ["Relaxed LiNbO₃: space group R3c, 10 atoms in the primitive cell, 10.49 Å³ per atom, 4.68 g/cm³", "Neighbours: Li has 6 O (3 at 2.05 and 3 at 2.23 Å) [LiO₆ octahedron, angles 75 to 108°]. Nb has 6 O (3 at 1.87 and 3 at 2.13 Å) [NbO₆ octahedron, uneven bonds, angles 80 to 100°]. O has 2 Nb at 1.87 and 2.13 Å and 2 Li at 2.05 and 2.23 Å. The shortest Li–Nb distance is 3.02 Å, Li–Li 3.75 Å and Nb–Nb 3.75 Å.", "Formation energy: −2.810 eV per atom, from bcc Li (space group Im-3m), bcc Nb (space group Im-3m) and O₂ molecules.", "Magnetism: no moments.", "r²SCAN had relaxed the crystal to 10.58 Å³ per atom.", "Band gap (r²SCANh): 4.89 eV, indirect, from a point near k = (0, 0, 0.43) to a point near k = (0.23, 0.38, 1). The least direct gap is 4.95 eV, at Γ. On this structure r²SCAN's gap is 4.05 eV, and its least direct gap is 4.12 eV. Here k is in the reciprocal axes of the conventional cell."]}, "run_times": {"this_calculation": ["r²SCAN single point, 4 runs (10 atoms): from 2 s (3×3×3 k-mesh) to 10 s (108 k-points, spin-polarised) on 4 vCPUs (AMD EPYC), summing to 21 s.", "r²SCAN relaxation (10 atoms, 108 k-points, 8 steps): 14 s on 4 vCPUs (AMD EPYC).", "r²SCANh relaxation (10 atoms, 3×3×3 k-mesh, 3 steps): 48 s on 16 vCPUs (Intel Xeon).", "r²SCAN single point with band energies, 2 runs (10 atoms, 108 k-points): 4 s (bands at 29 k-points) and 7 s (bands at 66 k-points) on 4 vCPUs (AMD EPYC).", "r²SCANh single point with band energies (10 atoms, 4×4×4 k-mesh, bands at 5 k-points): 16 s on 16 vCPUs (AMD EPYC).", "Together these used 20 vCPU-minutes."]}}